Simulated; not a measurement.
{"formula": "La5ScMg6", "space_group": "Cmmm", "property": "plasma frequency and Fermi velocity", "method": {"name": "r²SCAN", "program": "The DFT code and BoltzTraP2 26.3.1", "known_error": "In our tests on 28 metals, its plasma frequencies missed the measured ones by 13% in the median and were mostly too high, most of all in the magnets Fe and FeSn, at 1.7 and 2.6 times the measured."}, "notes": ["BoltzTraP2 interpolated the bands from 704 irreducible k-points. The sums over the Fermi surface are at 300 K, without spin–orbit coupling. The plasma frequency is Drude's, unscreened. All electrons are taken to have one mean free path λ, which isn't calculated. Correlations that make electrons heavier are left out.", "These are the figures of the magnetic order that is given, and can change much with that order."], "caution": "The crystal's structure or ground state is in some doubt; see the notes after the results.", "values": {"plasma_frequency_eV": 2.33, "rms_fermi_velocity_1e5_m_per_s": 2.43, "resistivity_times_mean_free_path_1e-16_ohm_m2": 24.5, "lowest_plasma_frequency_eV": 2.17, "highest_plasma_frequency_eV": 2.5, "resistivity_times_mean_free_path_along_best_axis_1e-16_ohm_m2": 20.1, "resistivity_times_mean_free_path_along_worst_axis_1e-16_ohm_m2": 27.7, "spin_polarisation_of_current_percent": -9}, "structure": {"cell": {"a": 5.504, "b": 16.56, "c": 7.926}, "sites": [["La", "2a", 0, 0, 0], ["La", "4i", 0, 0.324, 0], ["La", "4j", 0, 0.3347, 0.5], ["Sc", "2d", 0, 0, 0.5], ["Mg", "4l", 0, 0.5, 0.2628], ["Mg", "8n", 0, 0.1577, 0.2636]], "relaxed_in": "r²SCAN", "starting_structure": "a calculated one from the Alexandria database"}, "ground_state": {"method": "r²SCAN", "program": "dft", "energy_above_hull_meV_per_atom": 28, "magnetic_order": "ferrimagnetic", "kind_of_order_is_decided_in_this_method": false}, "notes_on_the_results": {"notes": ["The plasma frequency is 2.50 eV along a, 2.32 along c and 2.17 along b, with a root mean square of 2.33.", "The resistivity times λ is 20.1 × 10⁻¹⁶ Ω m² along a, 27.5 along b and 27.7 along c, with a harmonic mean of 24.5.", "The mean plasma frequency is 1.57 eV for the majority spin and 1.73 eV for the minority spin, which add in squares. In these sums the two spins have 0.55 and 0.51 states per eV and atom, with root-mean-square velocities of 2.27 and 2.60 × 10⁵ m/s. With one relaxation time, the current's spin polarisation is 9%, in favour of the minority spin.", "The remaining notes are on the crystal's structure and ground state.", "The magnetic order is undecided, since the lowest states are too close to rank with confidence. DFT often gives a metal weak moments that the real one lacks, so this one's may not be real."]}, "run_times": {"this_property": ["r²SCAN single point with band energies, 7 runs (12 atoms, 300 k-points, spin-polarised): from 48 s (bands at 45 k-points) to 87 s (bands at 320 k-points) on 16 vCPUs (AMD EPYC), summing to 8.6 min.", "BoltzTraP2, band interpolation and Boltzmann transport, 4 runs (12 atoms): from 5 s (18 bands, 45 irreducible k-points) to 7 s (20 bands, 704 irreducible k-points) on 4 vCPUs (AMD EPYC), summing to 24 s.", "Together these used 2.3 vCPU-hours."]}}